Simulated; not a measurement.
{"formula": "MgCr2O4", "space_group": "Cmcm", "property": "relaxed structure and ground state", "method": {"name": "rev-vdW-DF2", "program": "VASP 6.6.1", "in_general": "The crystal is relaxed with density functional theory in VASP, a plane-wave PAW code, using rev-vdW-DF2, a nonlocal van der Waals functional, with spin. DFT starts from a learned potential's guess (PET-MAD or PET-OMat) where that lies near the starting structure, and from the starting structure too where the guess goes far. A few collinear magnetic orders are tried wherever a moment survives, and the relaxation keeps the starting symmetry unless such an order lowers it. All this is at 0 K, for perfectly ordered crystals, without zero-point energy, spin–orbit coupling or a Hubbard U. VASP gives the energies, forces and stresses, and our own optimiser moves the atoms and the cell, with the stress corrected for the finite cutoff.", "caveats": ["This functional's exchange is a GGA's, which makes a magnetic insulator's gap far too narrow, or closes it. In our test rev-vdW-DF2 gave NiCl₂ 1.0 eV, where HSE06 gave 4.2."]}, "notes": ["This functional's exchange is a GGA's, which makes a magnetic insulator's gap far too narrow, or closes it. In our test rev-vdW-DF2 gave NiCl₂ 1.0 eV, where HSE06 gave 4.2."], "structure": {"cell": {"a": 2.808, "b": 9.561, "c": 9.718}, "sites": [["Mg", "4c", 0, 0.1131, 0.25], ["Cr", "8f", 0, 0.3667, 0.0722], ["O", "4a", 0, 0, 0], ["O", "4c", 0, 0.4604, 0.25], ["O", "8f", 0, 0.2731, 0.6147]], "relaxed_in": "rev-vdW-DF2", "starting_structure": "a calculated one from the Materials Project", "before_relaxation": {"space_group": "Cmcm", "cell": {"a": 2.926, "b": 9.672, "c": 9.829}, "sites": [["Mg", "4c", 0, 0.1092, 0.25], ["Cr", "8f", 0, 0.3668, 0.0717], ["O", "4a", 0, 0, 0], ["O", "4c", 0, 0.4633, 0.25], ["O", "8f", 0, 0.2703, 0.6136]]}}, "values": {"volume_Å3_per_atom": 9.32, "density_g_per_cm3": 4.9, "formation_energy_eV_per_atom": -2.295, "band_gap_eV": 1.45, "least_direct_gap_eV": 1.5, "magnetic_order": "antiferromagnetic", "net_spin_moment_μB_per_formula_unit": 0.0, "largest_atomic_spin_moment_μB": 2.24}, "notes_on_the_results": {"notes": ["Relaxed MgCr₂O₄: space group Cmcm, 14 atoms in the primitive cell, 9.32 Å³ per atom, 4.90 g/cm³", "Neighbours: Mg has 8 O (2 at 2.03, 4 at 2.21 and 2 at 2.66 Å). Cr has 6 O at 1.95 to 2.03 Å [CrO₆ octahedron, angles 84 to 97°]. O1 has 4 Cr at 2.02 Å and 2 Mg at 2.66 Å. O2 has 2 Cr at 1.95 Å and 2 Mg at 2.03 Å. O3 has 3 Cr (2 at 1.98 and 1 at 2.03 Å) and 2 Mg at 2.21 Å. The shortest Mg–Mg distance is 2.81 Å, Cr–Cr 2.81 Å and Mg–Cr 2.98 Å.", "Formation energy: −2.295 eV per atom, from hcp Mg (space group P6_3/mmc), antiferromagnetic bcc Cr (space group Im-3m) and O₂ molecules.", "Magnetism: antiferromagnetic, with no net moment. Spins are opposed in all of the Cr–Cr pairs at 2.81 Å and in none at 2.91 Å. The pairs that O bridges at over 140° are Cr–O–Cr at 4.04 Å (180°), all opposed. The moments within atomic spheres, whose radii are about 0.4 of each atom's shortest bond and so grow with it, are Cr ±2.24, O2 ±0.04 μB.", "This is the lowest state found from 14 collinear starts. On the structure relaxed from parallel spins, rougher runs with fewer k-points give the states these energies in meV per Cr, by the share of Cr–Cr pairs that are opposed: all at 2.89 Å, all at 2.90 Å, none at 3.44 Å and none at 4.09 Å, −104; this order (all at 2.89 Å, none at 2.90 Å, none at 3.44 Å and all at 4.09 Å), −101; all at 2.89 Å, all at 2.90 Å, all at 3.44 Å and none at 4.09 Å, −100; all at 2.89 Å, none at 2.90 Å, all at 3.44 Å and all at 4.09 Å, −98; parallel, 0. With each relaxed and with the full k-points, this state lies 130 meV per Cr below parallel spins. The order that is lowest in the list ends 2.5 meV per Cr above this one. The list leaves out further states, from −65 up.", "This order strains the crystal by up to 0.2% and shifts atoms by up to 0.02 Å, which is averaged out in the structure above.", "Band gap (rev-vdW-DF2): 1.45 eV, indirect. The least direct gap is 1.50 eV. That is in the zone of the magnetic cell, which is twice as large as the crystal's primitive cell and folds its bands."]}, "run_times": {"this_calculation": ["VASP, rev-vdW-DF2 single point, 10 runs (14 atoms): from 45 s (80 k-points, light settings) to 2.8 min (192 k-points, spin-polarised) on 16 vCPUs (AMD EPYC), summing to 18 min.", "VASP, rev-vdW-DF2 single point, 11 runs (28 atoms, spin-polarised): from 2.2 min (40 k-points, light settings) to 17 min (48 k-points, light settings) on 32 vCPUs, summing to 57 min.", "The learned potential PET-OMat, finite-difference Hessian to precondition DFT's relaxation, 3 runs: from 13 s (28 atoms) to 15 s (14 atoms) on 4 vCPUs (AMD EPYC), summing to 42 s.", "VASP, rev-vdW-DF2 relaxation (14 atoms, 80 k-points, spin-polarised, 4 steps): 7.7 min on 16 vCPUs (AMD EPYC).", "VASP, rev-vdW-DF2 relaxation, 2 runs (28 atoms, 18 k-points, spin-polarised, 4 steps): 6.9 to 7.7 min each on 32 vCPUs.", "VASP, rev-vdW-DF2 single point with band energies (28 atoms, 90 k-points, bands at 188 k-points, spin-polarised): 45 min on 32 vCPUs (AMD EPYC).", "Together these used 69 vCPU-hours."]}}